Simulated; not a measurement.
{"formula": "KS2O3", "space_group": "Cc", "property": "Bader charges", "method": {"name": "r²SCAN, with Bader's analysis of the density", "program": "our DFT code", "known_error": "In our tests on over 100 crystals, our DFT code's and VASP's mean charges of an element differed by 0.01 e in the median, and by about 0.3 e at most, in perchlorates, where our DFT code's match a calculation with all the electrons."}, "notes": ["Sites are numbered by element in the order of the structure's list, and are given only where an element's atoms differ by 0.05 e or more.", "A Bader charge is not an oxidation state: in a salt it's usually smaller, and in an alloy it also counts how the atoms share the space.", "Our own script averages the atoms' charges, and gives any maximum of the density on a bond between two like atoms of a non-metal or metalloid to those atoms.", "The remaining notes are on the crystal's structure and ground state.", "The gap in r²SCAN is typically 20 to 30% too narrow, by our tests."], "structure": {"cell": {"a": 22.225, "b": 8.005, "c": 10.137, "beta": 102.48}, "sites": [["K", "4a", 0, 0.0725, 0], ["K", "4a", 0.1551, 0.4118, 0.0613], ["K", "4a", 0.2053, 0.1151, 0.6763], ["K", "4a", 0.2918, 0.3453, 0.3906], ["S", "4a", 0.0099, 0.4468, 0.1759], ["S", "4a", 0.0319, 0.3104, 0.3458], ["S", "4a", 0.0551, 0.3165, 0.7326], ["S", "4a", 0.1188, 0.1941, 0.3451], ["S", "4a", 0.2727, 0.1699, 0.0069], ["S", "4a", 0.3639, 0.3707, 0.7187], ["S", "4a", 0.3688, 0.2108, 0.023], ["S", "4a", 0.3783, 0.1429, 0.8372], ["O", "4a", 0.0136, 0.1993, 0.6497], ["O", "4a", 0.0585, 0.3012, 0.877], ["O", "4a", 0.1153, 0.3315, 0.6979], ["O", "4a", 0.1162, 0.058, 0.4388], ["O", "4a", 0.1179, 0.1438, 0.2062], ["O", "4a", 0.1674, 0.3167, 0.3959], ["O", "4a", 0.2405, 0.299, 0.9168], ["O", "4a", 0.2595, 0.0012, 0.9537], ["O", "4a", 0.2656, 0.1891, 0.1463], ["O", "4a", 0.2972, 0.3908, 0.6711], ["O", "4a", 0.3917, 0.5041, 0.8089], ["O", "4a", 0.395, 0.3293, 0.6102]], "relaxed_in": "r²SCAN", "starting_structure": "a measured one from the Crystallography Open Database"}, "values": {"mean_charges_e": {"K": 0.9, "S": 1.64, "O": -1.39}, "charges_of_unlike_sites_e": {"S1": -0.09, "S2": -0.06, "S3": 3.38, "S4": 3.32, "S5": 3.31, "S6": 3.34, "S7": -0.02, "S8": -0.07}, "mean_basin_volumes_Å3": {"K": 20.4, "S": 16.0, "O": 18.2}}, "ground_state": {"method": "r²SCAN", "program": "our DFT code", "energy_above_hull_meV_per_atom": 39, "magnetic_order": "none"}, "notes_on_the_results": {"notes": ["The basins leave out 3% of the cell, where the density is under 0.001 electrons per bohr³."]}, "run_times": {"this_property": ["Our DFT code, r²SCAN single point with Bader charges (48 atoms, 50 k-points): 51 s on 16 vCPUs (AMD EPYC)."]}}